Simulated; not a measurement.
{"formula": "TiMnRhIr", "space_group": "F-43m", "property": "magnetic ground state among collinear orders", "method": {"name": "r²SCAN", "program": "dft", "known_error": "On metals of V to Ni other than oxides and halides in our tests, it told rightly whether a magnet has a net moment or is an antiferromagnet in 82 of 96, made strong magnets' net moments 14% too large on average, and gave moments to 13 of 22 that have no magnetic order. Its competing phases and elements may have used any of our builds. Put on one zero, their energies agreed within 0.13 meV per atom in nine of ten, but about one magnetic run in fifty ended in another state."}, "notes": ["The moments are spins alone, and a site's is that within a sphere whose radius is about 0.4 of its atom's shortest bond.", "The values with spin–orbit coupling rest on a further run, with no atom moved and the spins started along c. All the others leave it out.", "The polarisation is averaged over about 0.1 eV.", "Moments that are too large can reverse the polarisation's sign, as they do in iron.", "In our tests r²SCAN made most magnetic metals' net moments too large, a few by over half. A weak moment can be several times too large, and even a large one may not be real."], "caution": "Some of these results are doubtful; see the notes after them.", "structure": {"cell": {"a": 6.132}, "sites": [["Ti", "4a", 0, 0, 0], ["Mn", "4b", 0.5, 0.5, 0.5], ["Rh", "4c", 0.25, 0.25, 0.25], ["Ir", "4d", 0.75, 0.75, 0.75]], "relaxed_in": "r²SCAN", "starting_structure": "a calculated one from the Alexandria database"}, "values": {"magnetic_order": "ferromagnetic", "kind_of_order_is_decided_in_this_method": true, "net_moment_μB_per_formula_unit": 4.95, "magnetisation_T": 1.0, "site_moments_μB": {"Ti": 0.07, "Mn": 3.95, "Rh": 0.54, "Ir": 0.36}, "spin_polarisation_at_fermi_level_percent": 37, "with_spin_orbit": {"sizes_of_spin_moments_μB": {"Mn": 3.95, "Rh": 0.54, "Ir": 0.35}, "net_spin_moment_μB_per_formula_unit": 4.94}, "without_it_on_the_same_k_points": {"sizes_of_spin_moments_μB": {"Mn": 3.95, "Rh": 0.54, "Ir": 0.36}, "net_spin_moment_μB_per_formula_unit": 4.95}, "list_of_orders": [{"order": "parallel spins", "energy_meV_per_magnetic_atom": 0}, {"order": "spins opposed in 1/4 of the Mn–Mn pairs at 4.34 Å and half at 6.13 Å", "energy_meV_per_magnetic_atom": 58}, {"order": "spins opposed in half of the Mn–Mn pairs at 4.34 Å and all at 6.13 Å", "energy_meV_per_magnetic_atom": 80}, {"order": "spins opposed in 2/3 of the Mn–Mn pairs at 4.34 Å and 1/3 at 6.13 Å", "energy_meV_per_magnetic_atom": 83}]}, "ground_state": {"method": "r²SCAN", "program": "dft", "energy_above_hull_meV_per_atom": 0}, "notes_on_the_results": {"notes": ["By their coarse meshes of k-points, the list's energies can be several meV off.", "This is the lowest state found from six collinear starts. The list's distances and energies, per Mn, are from rougher runs with fewer k-points, on the structure relaxed from parallel spins. With the two compared states relaxed and with the full k-points, the best other state of short period (spins opposed in half of the pairs at 4.34 Å and all at 6.13 Å) lies 77 meV per Mn higher. An order that turns over less often, as with two layers up and two down, or unevenly, as with one spin in four, lies closer to parallel spins, at +58 meV per Mn in the rougher runs, but isn't counted as the best other state. The list leaves out further states, from +83 up."]}}